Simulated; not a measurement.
{"formula": "BiSbTeSe2", "space_group": "R3m", "property": "an insulator's onset of absorption, refractive index and limiting solar efficiency", "method": {"name": "an absorption spectrum, starting from the crystal as relaxed in r²SCAN+rVV10", "program": "dft", "settings": {"gap": "G0W0", "wavelength": 589, "thickness": 500}, "run_in": "r²SCAN+rVV10", "by_quantity": ["optical gap: r²SCAN+rVV10 with independent particles and G₀W₀'s gap, where absorption reaches 1 per μm", "band gap: G₀W₀ from r²SCAN", "birefringence: r²SCAN+rVV10 with independent particles and G₀W₀'s gap, at long wavelengths; in size", "electronic permittivity: r²SCAN+rVV10 with independent particles and G₀W₀'s gap; a mean over directions", "refractive index: r²SCAN+rVV10 with independent particles and G₀W₀'s gap, at long wavelengths; a mean over directions"], "in_general": "Direct transitions are summed as independent particles, usually on r²SCAN's bands, and all are moved by one shift, to the chosen method's least direct gap. Excitons, local fields, phonons and spin–orbit coupling are left out. Abbe numbers are typically a quarter too high, and absorption near the edge is often only half the measured. The DFT code gives the shifted dielectric function and the gap's transitions, from few k-points, since it interpolates by k·p theory. Our own scripts work out the absorption, indices, Kane energy and a film's limiting efficiency under NREL's ASTM G173 spectrum.", "caveats": ["A shift to G₀W₀'s gap, with no excitons to draw the absorption back down, tends to make the index and its dispersion too low, most where the gap is wide.", "The real crystal has Bi and Sb mixed on one site, and Te and Se on another. This is an ordered model of it, with one element in each plane."]}, "notes": ["A shift to G₀W₀'s gap, with no excitons to draw the absorption back down, tends to make the index and its dispersion too low, most where the gap is wide. Our tests of the index and the Abbe number were with HSE06's gap."], "structure": {"cell": {"a": 4.174, "c": 29.811}, "sites": [["Bi", "3a", 0, 0, 0], ["Sb", "3a", 0, 0, 0.2084], ["Te", "3a", 0, 0, 0.817], ["Se", "3a", 0, 0, 0.3854], ["Se", "3a", 0, 0, 0.6035]], "relaxed_in": "r²SCAN+rVV10", "starting_structure": "a calculated one, made by putting other elements into a structure from the Materials Project or the Crystallography Open Database and relaxing it with the learned potential PET-OMat"}, "values": {"photon_energy_at_which_absorption_reaches_1_per_μm_in_eV": 0.93, "height_of_the_onset_of_absorption_above_the_band_gap_in_eV": 0.19, "Kane_energy_of_the_transition_across_the_least_direct_gap_in_eV": 0.74, "spread_of_the_onset_of_absorption_between_polarisations_in_eV": 0.07, "absorption_coefficient_at_589_nm_in_per_μm": 57.1, "limiting_solar_efficiency_of_a_film_500_nm_thick_in_%": 21.8, "refractive_index_at_589_nm": 6.13, "refractive_index_at_589_nm_if_that_lies_below_the_direct_gap": null, "long-wave_refractive_index_by_independent_particles": 4.71, "electronic_permittivity_by_independent_particles": 22.17, "birefringence_at_589_nm": 0.97, "birefringence_at_589_nm_if_that_lies_below_the_direct_gap": null, "long-wave_birefringence_by_independent_particles": 0.368, "Abbe_number": null, "band_gap_by_G₀W₀_to_which_the_spectrum_is_moved_in_eV": 0.73}, "notes_on_the_results": {"notes": ["Optical spectrum by independent particles, in the DFT code with r²SCAN+rVV10, without excitons, local fields, phonons or spin–orbit coupling. Every transition is moved up by 0.15 eV, which makes the least direct gap the same as in G₀W₀ from r²SCAN, 0.73 eV. That is also its band gap.", "The transition across r²SCAN+rVV10's least direct gap, at Γ, is weak: its Kane energy 2|p|²/m is 0.74 eV, as a mean over polarisations (0.00 across c and 2.2 along c). The first one at that point whose mean Kane energy is 1 eV or more lies 0.64 eV higher.", "Averaged over polarisations, absorption reaches 1 per μm (10⁴ cm⁻¹) at 0.93 eV, which is 0.19 eV above the band gap of 0.73 eV, and 10 per μm at 1.37 eV. At 589 nm (2.10 eV) it is 57 per μm.", "The polarisations' onsets lie close together: their spread, from where one reaches 1 per μm to where all do, is 0.07 eV.", "Up to 8 eV, the mean ε₂ has a peak of 45 at 2.7 eV.", "With the ions held, the mean permittivity is 22.17 in the static limit, for a long-wave index of 4.71 and a birefringence of 0.368. At 589 nm the mean refractive index is 6.13 (6.47 across c and 5.50 along c), with a birefringence of 0.970. That photon's energy lies above the direct gap, so the index there is the real part of a complex one, and can change fast with the wavelength. The mean index doesn't rise from 656 nm to 486, where it is 6.09 and 5.78, so it has no Abbe number.", "Sunlight (AM1.5G) offers 58.7 mA/cm² above the band gap of 0.73 eV, of which a film 500 nm thick on a mirror, with no reflection at its front, absorbs 52.3. With only the radiative loss of a perfect absorber with that gap, the film's efficiency would be 21.8%.", "Local fields would lower the index and the absorption most for light polarised perpendicular to its layers. With Bi, spin–orbit coupling could lower the edge by anything from almost nothing to about 1.2 eV, depending on which states form it, and any change that the coupling has been found to make in this crystal's gap is a guide to how much. If p, d or f levels of Bi, Sb and Te form a band edge, spin–orbit coupling mixes them, which can brighten a weak or forbidden transition, though not one that parity forbids."]}, "run_times": {"this_calculation": ["G₀W₀@r²SCAN quasiparticle energies with their ground state, 5 runs (5 atoms): from 7 s (4 k-points, 379 bands, 100 eV screening cutoff) to 36 s (4 k-points, 1,473 bands, 260 eV screening cutoff) on 4 vCPUs (AMD EPYC), summing to 1.7 min.", "G₀W₀@r²SCAN quasiparticle energies with their ground state (5 atoms, 100 k-points, 379 bands, 100 eV screening cutoff): 15 s on 16 vCPUs (AMD EPYC).", "r²SCAN+rVV10 single point with band energies (5 atoms, 200 k-points, bands at 16 k-points): 10 s on 4 vCPUs (AMD EPYC).", "r²SCAN+rVV10 single point with independent-particle optics, 2 runs (5 atoms, 338 k-points): 26 s (1 k-point for the optics, 9 empty bands) and 17 min (27 empty bands) on 4 vCPUs (AMD EPYC).", "Together these used 82 vCPU-minutes."]}}